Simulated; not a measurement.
{"formula": "Y4S3", "space_group": "R-3m", "property": "optical response and colour of a metal", "method": {"name": "r²SCAN+rVV10", "program": "dft", "known_error": "In our tests on 21 metals, its reflectance near 633 nm missed the measured one by 4 percentage points in the median, but by 19 to 28 in copper, TiN and AuAl₂, and in an earlier test by 38 in VN."}, "notes": ["The spectrum is that of independent particles, without local fields or spin–orbit coupling. The free electrons' damping isn't calculated, but taken as 0.1 eV. The transitions between bands are smeared by 0.1 eV, and their lifetimes, which would smooth peaks and dips, are left out.", "A reflectance is a flat surface's at normal incidence, and the colour is that of its mirror reflection in daylight. They and ε are means over polarisations. The film is free-standing and has that mean ε, and the sunlight is AM1.5G. The sphere is far smaller than the wavelength, and a value for a range is a mean over photon energy.", "The lowest plasmon is taken as the first energy at which ε₁ rises through zero with an ε₂ under 2, or under 5 if that zero is sharp. The strongest peak of energy loss can lie far higher. Over 8 eV ε₁ often grazes zero, so the plasmon can be many eV wide, and another zero could have counted. Its energy hasn't been tested against measurement."], "caution": "The crystal's structure or ground state is in some doubt; see the notes after the results.", "structure": {"cell": {"a": 3.835, "c": 37.969}, "sites": [["Y", "6c", 0, 0, 0.128], ["Y", "6c", 0, 0, 0.378], ["S", "3a", 0, 0, 0], ["S", "6c", 0, 0, 0.2479]], "relaxed_in": "r²SCAN+rVV10", "starting_structure": "a calculated one from the Alexandria database"}, "values": {"unscreened_plasma_energy_of_free_electrons_eV": 2.56, "least_unscreened_plasma_energy_over_polarisations_eV": 1.95, "polarisation_of_plasmon_and_onset": "across c", "lowest_plasmon_eV": 17.15, "interband_onset_eV": null, "reflectance_percent": {"450 nm": 45, "550 nm": 70, "633 nm": 68, "650 nm": 69}, "permittivity_at_633_nm": {"ε1": -9.5, "ε2": 8.6}, "interband_ε2": {"0.5 eV": 72, "0.75 eV": 56, "1 eV": 38, "1.25 eV": 35, "1.5 eV": 20, "2 eV": 8.3, "3 eV": 2.7, "5 eV": 3.3}, "plasmonic_quality_−ε1/ε2_at_633_nm": 1.1, "colour_CIELAB": {"L*": 86, "a*": -8, "b*": 21, "C*": 23}, "sunlight_absorbed_by_an_opaque_piece_percent": 35, "daylight_through_a_10_nm_film_percent": 52, "width_of_hyperbolic_range_eV": 0.0, "absorption_of_a_small_sphere_in_water_um2_per_um3": {"400 to 700 nm": 48, "700 to 1350 nm": 4.8}, "mean_interband_ε2_from_800_to_2500_nm": 42}, "ground_state": {"method": "r²SCAN+rVV10", "program": "dft", "energy_above_hull_meV_per_atom": 19, "magnetic_order": "none"}, "notes_on_the_results": {"notes": ["The free electrons' plasma energy is 2.56 eV (2.8 across c and 1.9 along c). The plasmon is given for light polarised across c, where the crystal conducts best. That polarisation's ε₁ first rises through zero at 2.99 eV, but with an ε₂ of 2.7 that is too damped to count as a plasmon. With such a loss a zero counts only if its width is under a fifth of its energy, and this one's width is 0.87 eV. The lowest zero that is sharp, or has little loss, is the plasmon at 17.15 eV.", "For light polarised across c, the ε₂ of the transitions between bands is already over 1 at 0.3 eV, the lowest energy that is looked at, so no onset is given. A clear window, in which it stays under 1 just above the plasmon, is looked for only where the plasmon lies under 5 eV.", "At 633 nm, by axis, ε is −7.7 + 8.3i across c and −13 + 9.2i along c. Depending on the polarisation, it reflects 64% across c and 75% along c, a contrast of 11 points.", "Between 0.5 and 5 eV, a small sphere of it in water absorbs with its most prominent peak at 2.63 eV, where its cross-section for each volume is 87 μm² per μm³ and ε is −3.3 + 3.1i for the polarisation that absorbs most. The sphere's plasmon needs ε₁ near −3.5 and a small ε₂.", "From 0.3 eV, the lowest energy that is looked at, to 1.22 eV, ε₁ is negative for one polarisation and positive for another, and that is the widest of several such stretches. But to count as hyperbolic it has to be larger in size than ε₂ in both, and no such range is 0.05 eV wide. Within that stretch it comes nearest at 1.00 eV, where ε is −27 + 39i across c and 26 + 36i along c.", "The remaining notes are on the crystal's structure and ground state.", "Another structure of this formula, one built by analogy with a form of Dy₂Y₂S₃, in space group C2/m, lies 17 meV per atom below the crystal."]}, "run_times": {"this_property": ["r²SCAN+rVV10 single point with independent-particle optics (7 atoms, 432 k-points, 98 bands, k·p interpolation between the k-points): 50 s on 4 vCPUs (AMD EPYC)."]}}